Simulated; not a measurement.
{"formula": "CoPd", "space_group": "Cmcm", "property": "surface energy and work function", "of": {"face": "(0 1 0)", "termination": "Pd, with Co at 1.06 Å beneath it as cut"}, "method": {"name": "r²SCAN on a slab", "program": "dft", "known_error": "In our r²SCAN tests on four faces of Fe and Ni, work functions were 0.25 to 1.0 eV too low, and Fe's mean surface energy matched measurement; other magnets' are untested."}, "notes": ["The slab was started in the crystal's magnetic order, and no other was tried at the face.", "The surface stress is rough: in our test on one face of a metal, it went from 0.8 to 1.9 N/m with the mesh and the thickness.", "The moments are sizes, for each element's outermost atoms, however deep those lie. Each is within a sphere whose radius is about 0.4 of its atom's shortest bond, so a change in that bond at the face changes the value by that alone.", "The cut breaks 37.3 Pd–Pd (2.86 Å) and 18.6 Co–Pd (2.59 Å) bonds per nm², for the two new faces together.", "The slab is bare and stoichiometric. A learned potential (PET-OMat) chose its cut and starting positions, from which r²SCAN relaxed it. A reconstruction may have been missed, and no other thickness was tried.", "The remaining notes are on the crystal's structure and ground state.", "r²SCAN puts the magnetic metals Cr, Fe and Co too low in energy beside many of their compounds, so one that has been made can seem unstable, most of all where that element is among its competing phases.", "r²SCAN can give a metal moments that are too large, or that the real one lacks, and can choose the wrong order."], "values": {"surface_energy_J_per_m2": 1.64, "work_function_eV": 4.54, "tensile_surface_stress_averaged_over_directions_N_per_m": 0.4, "outer_atoms_move_out_from_slab_middle_A": {"Pd": -0.08}, "moment_within_spheres_of_topmost_atoms_μB": {"Pd": 0.34, "Co": 2.16}, "their_moment_within_spheres_in_the_crystal_μB": {"Pd": 0.32, "Co": 2.2}}, "structure": {"cell": {"a": 2.652, "b": 9.784, "c": 4.045}, "sites": [["Co", "4c", 0, 0.0635, 0.25], ["Pd", "4c", 0, 0.3282, 0.25]], "relaxed_in": "r²SCAN", "starting_structure": "a calculated one from the Alexandria database", "slab": {"atoms": 12, "thickness_A": 14.7, "surface_cell": {"a": 2.65, "b": 4.04, "gamma": 90.0}}}, "ground_state": {"method": "r²SCAN", "program": "dft", "energy_above_hull_meV_per_atom": 50, "magnetic_order": "ferromagnetic"}, "run_times": {"this_property": ["The learned potential PET-OMat, first guess at the structure, which DFT may not use (4 atoms): 7 s on 4 vCPUs (Intel Xeon).", "The learned potential PET-OMat, screening and relaxations of candidate slabs, 4 runs (at most 96 atoms): from 21 s (1 face) to 81 s (13 faces) on 16 vCPUs (AMD EPYC), summing to 2.6 min.", "r²SCAN relaxation in a fixed cell, 3 runs (spin-polarised, cell with vacuum): from 17 s (12 atoms, 126 k-points, 4 steps) to 74 s (16 atoms, 84 k-points, 9 steps) on 16 vCPUs (AMD EPYC), summing to 2.2 min.", "r²SCAN single point, 6 runs (spin-polarised): from 17 s (4 atoms, 3,927 k-points) to 2.0 min (16 atoms, 189 k-points, cell with vacuum) on 16 vCPUs (AMD EPYC), summing to 4.5 min.", "Together these used 2.5 vCPU-hours.", "These runs were for 3 cuts of its faces together."]}}